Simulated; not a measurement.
{"formula": "BaTaSbO6", "space_group": "P-31c", "property": "band gap under pressure", "method": {"name": "r²SCAN, from cells of slightly less and more volume with the shape and atoms relaxed, at 0 K", "program": "dft", "known_error": "In our tests of r²SCAN on nine mostly stiff crystals without moments, the gap's dE/d ln V was on average 1.0 eV from the measured one and its dE/dP 7 meV per GPa, though a soft crystal's error per GPa can be many times that."}, "notes": ["The slopes leave out spin–orbit coupling, which can change them.", "The remaining notes are on the crystal's structure and ground state.", "In a wide-gap oxide of Ti, V, Nb, Ta, Mo or W, the gap in r²SCAN is typically 0 to 15% below the measured edge of absorption, by our tests."], "structure": {"cell": {"a": 5.363, "c": 11.422}, "sites": [["Ba", "2b", 0, 0, 0], ["Ta", "2c", "1/3", "2/3", 0.25], ["Sb", "2d", "2/3", "1/3", 0.25], ["O", "12i", -0.0006, 0.3917, 0.1524]], "relaxed_in": "r²SCAN", "starting_structure": "a calculated one from the Alexandria database"}, "values": {"gap_slope_with_pressure_meV_per_GPa": 20.1, "gap_slope_with_log_volume_eV": -1.68, "least_direct_gap_slope_with_log_volume_eV": -1.68, "hydrostatic_bulk_modulus_GPa": 83.6}, "ground_state": {"method": "r²SCAN", "program": "dft", "energy_above_hull_meV_per_atom": 42, "band_gap_eV": 3.55, "band_gap_with_spin_orbit_eV": 3.53, "magnetic_order": "none"}, "notes_on_the_results": {"notes": ["With 2% less and more volume (steps of 0.02 in ln V), and the shape and atoms relaxed, the pressure changes by +1.74 and −1.60 GPa, which is a bulk modulus of 83.6 GPa. Each 1% of volume changes a by 0.15% and c by 0.70%.", "The r²SCAN gap changes by +33 meV when squeezed and by −34 meV when stretched, so dE/d ln V is −1.68 eV and dE/dP is 20.1 meV per GPa.", "The gap stays direct, so the least direct gap has nearly the same slope."]}, "run_times": {"this_property": ["r²SCAN relaxation in a fixed cell, 5 runs (18 atoms, 196 k-points): from 11 s (1 step) to 19 s (4 steps) on 16 vCPUs (AMD EPYC), summing to 71 s.", "r²SCAN single point with band energies, 3 runs (18 atoms, 48 k-points, bands at 30 k-points): 16 s each on 4 vCPUs (AMD EPYC), summing to 48 s.", "Together these used 22 vCPU-minutes."]}}